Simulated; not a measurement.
{"formula": "La4CoGa", "space_group": "C2/c", "property": "plasma frequency and Fermi velocity", "method": {"name": "r²SCAN", "program": "The DFT code and BoltzTraP2 26.3.1", "known_error": "In our tests on 28 metals, its plasma frequencies missed the measured ones by 13% in the median and were mostly too high, most of all in the magnets Fe and FeSn, at 1.7 and 2.6 times the measured."}, "notes": ["BoltzTraP2 interpolated the bands from 3431 irreducible k-points. The sums over the Fermi surface are at 300 K, without spin–orbit coupling. The plasma frequency is Drude's, unscreened. All electrons are taken to have one mean free path λ, which isn't calculated. Correlations that make electrons heavier are left out.", "These are the figures of the magnetic order that is given, and can change much with that order.", "The remaining notes are on the crystal's structure and ground state.", "r²SCAN puts the magnetic metals Cr, Fe and Co too low in energy beside many of their compounds, so one that has been made can seem unstable, most of all where that element is among its competing phases.", "r²SCAN can give a metal moments that are too large, or that the real one lacks, and can choose the wrong order."], "structure": {"cell": {"a": 8.966, "b": 14.313, "c": 6.35, "beta": 120.17}, "sites": [["La", "8f", 0.1202, 0.187, 0.0847], ["La", "8f", 0.2298, 0.4385, 0.3292], ["Co", "4e", 0, 0.0086, 0.25], ["Ga", "4e", 0, 0.6243, 0.25]], "relaxed_in": "r²SCAN", "starting_structure": "a calculated one from the Alexandria database"}, "values": {"plasma_frequency_eV": 2.0, "rms_fermi_velocity_1e5_m_per_s": 2.19, "resistivity_times_mean_free_path_1e-16_ohm_m2": 30.3, "lowest_plasma_frequency_eV": 1.85, "highest_plasma_frequency_eV": 2.23, "resistivity_times_mean_free_path_along_best_axis_1e-16_ohm_m2": 23.4, "resistivity_times_mean_free_path_along_worst_axis_1e-16_ohm_m2": 36.7, "spin_polarisation_of_current_percent": 29}, "ground_state": {"method": "r²SCAN", "program": "dft", "energy_above_hull_meV_per_atom": 57, "magnetic_order": "ferromagnetic"}, "notes_on_the_results": {"notes": ["The plasma frequency is 2.23 eV at 5° from [10−1], 1.88 along b and 1.85 at 17° from [101], with a root mean square of 2.00.", "The resistivity times λ is 23.4 × 10⁻¹⁶ Ω m² at 5° from [10−1], 34.4 along b and 36.7 at 17° from [101], with a harmonic mean of 30.3.", "The mean plasma frequency is 1.60 eV for the majority spin and 1.19 eV for the minority spin, which add in squares. In these sums the two spins have 0.38 and 0.55 states per eV and atom, with root-mean-square velocities of 2.74 and 1.71 × 10⁵ m/s. With one relaxation time, the current's spin polarisation is 29%, in favour of the majority spin."]}, "run_times": {"this_property": ["r²SCAN single point with band energies, 14 runs (12 atoms, 384 k-points, spin-polarised): from 1.9 min (bands at 647 k-points) to 3.4 min (bands at 686 k-points) on 16 vCPUs (AMD EPYC), summing to 38 min.", "BoltzTraP2, band interpolation and Boltzmann transport, 4 runs (12 atoms): from 4 s (17 bands, 77 irreducible k-points) to 11 s (18 bands, 1,294 irreducible k-points) on 4 vCPUs (AMD EPYC), summing to 23 s.", "BoltzTraP2, band interpolation and Boltzmann transport (12 atoms, 18 bands, 3,431 irreducible k-points): 35 s on 32 vCPUs (Intel Xeon).", "Together these used 11 vCPU-hours."]}}